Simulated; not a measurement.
{"formula": "Bi3ScO6", "space_group": "R-3", "property": "point defect", "of": {"defect": "Mg on Sc's site", "site": ["Sc", "3a", 0, 0, 0]}, "method": {"name": "r²SCAN supercell at one k-point, searched from several starting structures in PBEsol, relaxed in VASP, given its energies by single points in our DFT code, corrected for its size, and set against HSE06's band edges", "program": "VASP 6.6.1 for the supercells' structures, with our DFT code for their energies, our DFT code for the band edges and the permittivity, and pydefect 0.10.1 for the correction", "known_error": "Twenty-four acceptors' levels were 0.26 eV from measured ones on average, and mostly too deep; formation energies were 0.5 eV off for Schottky and Frenkel pairs, nearly all in halides, and a like calculation of neutral oxygen vacancies was 0.8 eV off. All those tests but the oxygen vacancies' had VASP's energies for the supercells, and not our DFT code's. The cells weren't relaxed again in our DFT code, which would usually change the energies only slightly."}, "notes": ["This Mg has no valence electron left to give once the defect's charge is −1, so at +1 the further holes are on the host's atoms. Only the nearest neighbours are listed, so longer bonds may be left out. In such a compound of Bi, HSE06's gap may be too wide as well as too narrow, and the levels' depths err with it. The edges' error also passes into the formation energies of charged states, and of those with a shallow or localised carrier.", "The remaining notes are on the crystal's structure and ground state.", "With spin–orbit coupling a gap in r²SCAN is usually too narrow, so it needn't be nearer the real one than the gap without."], "caution": "Some of these results are doubtful; see the notes after them.", "structure": {"cell": {"a": 10.219, "c": 10.647}, "sites": [["Bi", "18f", 0.0488, 0.2577, 0.2023], ["Sc", "3a", 0, 0, 0], ["Sc", "3b", 0, 0, 0.5], ["O", "18f", 0.0213, 0.1723, 0.8767], ["O", "18f", 0.0533, 0.1965, 0.3928]], "relaxed_in": "r²SCAN", "starting_structure": "a calculated one from the Alexandria database"}, "values": {"host_band_gap_eV": 3.46, "stable_charges": null, "transition_levels": [{"charges": "0/-1", "above_valence_band_eV": null, "below_conduction_band_eV": null}], "formation_energy_with_fermi_level_at_valence_band_top_eV": {"0": null, "-1": 1.18}, "formation_energy_with_fermi_level_in_mid_gap_eV": -0.55, "growth_for_these_energies": {"favours_the_defect": "most", "chemical_potentials_from_elements_at_0_K_eV": {"Mg": -4.85, "Sc": -7.99}, "in_equilibrium_with": ["the phases into which the crystal would decompose, in its place", "O₂ gas at 1000 K and 1 bar", "solid Sc₂O₃ from the Materials Project", "solid MgO from the Materials Project"]}}, "ground_state": {"method": "r²SCAN", "program": "our DFT code", "energy_above_hull_meV_per_atom": 59, "magnetic_order": "none"}, "notes_on_the_results": {"notes": ["Charges from +1 to −1 were calculated, in a supercell of 60 atoms whose images lie 10.2 Å apart. There, at one mean-value k-point, away from Γ, VASP relaxed ten defect structures with PBEsol, and then, with r²SCAN, the best at each charge that the defect held. A relaxation stops, often at its first step in the second functional, once it is predicted to gain under 4 meV more in the first or 8 meV in the second, and that gain is counted. One that runs out of steps may have up to 50 meV left. The size correction (after Kumagai and Oba) uses a static permittivity of 19 to 36 by axis. Of two sites it is on the one that is lowest at a charge of −1, by 0.47 eV in PBEsol. Its other charges were started only there, and on another site its levels may differ.", "Aligned by the mean electrostatic potential, HSE06's valence-band top lies 0.45 eV below r²SCAN's, and its conduction-band bottom 0.22 eV above r²SCAN's, whose gap is 2.79 eV with the supercell's settings. These values leave out spin–orbit coupling, which narrows the ground state's gap by 0.24 eV. Unless it is said below, a deep level stays put while those edges move, so its depth changes by that edge's shift.", "The formation energies and levels are from single points in our DFT code with r²SCAN, at the same k-point, on the structures that VASP relaxed: the perfect cell's and the defect's at charges of +1 and −1. The elements' energies are our DFT code's too, as the chemical potentials are. The structures, the spins, the orbitals that decide which states count and the trapped hole's binding are VASP's. So are r²SCAN's own gap and band edges above.", "The level (0/−1) isn't settled: at a charge of 0, the search for a trapped hole found only one that has at most a quarter of its orbital on any one atom, and whose depth this method can't give. Such a carrier can still be a small polaron that one atom shares with its neighbours. By r²SCAN or r²SCAN+rVV10, with the self-interaction taken out, most that we examined had over two thirds of their orbital on seven atoms.", "At a charge of −1, it has 6 O at 2.12 Å, where Sc had 6 O at 2.12 Å. At a charge of +1, it has 6 O at 2.05 to 2.35 Å, where Sc had 6 O at 2.12 Å.", "These energies put the crystal 59 meV per atom above its competing phases of other formulas, so it is taken as level with them, which narrows the chemical potentials' range or fixes them.", "These further numbers aren't settled. At a charge of 0 the search for a trapped hole found one that is bound by 0.53 eV, but only 20% of it lies on its leading atom. The distortion that traps the hole costs 0.66 eV, so that its light would peak at 2.27 eV.", "At a charge of +1, but for the move of the valence-band top to HSE06's, holes are bound hardly more deeply than in the perfect crystal, if at all, and may lie on the host. So that charge isn't counted. Whether a charge more positive than 0 is stable isn't known, since that turns on an energy that this method can't give.", "These numbers aren't settled, and are only for information. The charges that came out stable are +1 and −1. With the Fermi level at the valence-band top, the formation energy came out at −0.07 eV at a charge of +1 and 1.16 eV or less at 0. A bound isn't a run's energy, but that of the next charge with a weakly bound carrier added. Counted from the valence-band top, the runs put the level (+1/−1) at 0.62 eV.", "O₂ is taken as no richer than at 1000 K and 1 bar, and all else is at 0 K. With the Fermi level less than 2.28 eV below the conduction-band bottom its energy is below zero, so it would form until it had pushed the Fermi level back. No growth is in equilibrium with so unstable a crystal. Its own atoms' chemical potentials are on average 0.06 eV higher than those that are used, and one element's may be many times that, which would shift the formation energies, but not the levels.", "The remaining notes are on the crystal's structure and ground state.", "Without spin–orbit coupling, a wide gap in r²SCAN of an oxide of Bi is typically within about 10% of the measured edge of absorption."]}, "run_times": {"this_property": ["Our DFT code, r²SCAN single point (20 atoms, 54 k-points): 15 s on 4 vCPUs (Intel Xeon 6975P-C).", "Our DFT code, HSE06 single point with band energies (20 atoms, 54 k-points, bands at 1 k-point): 1.8 min on 16 vCPUs (AMD EPYC).", "Our DFT code, r²SCAN single point with band energies (20 atoms, 81 k-points, bands at 4 k-points): 17 s on 4 vCPUs (AMD EPYC).", "Our DFT code, r²SCAN DFPT Γ-point phonons, permittivity and Born charges with their ground state (20 atoms, 54 k-points, further k-points of its own for the field's response): 67 s on 16 vCPUs (AMD EPYC).", "pydefect, finite-size charge corrections, 13 runs: 2 to 3 s each on 4 vCPUs (AMD EPYC), summing to 36 s.", "Our DFT code, r²SCAN single point, 3 runs (60 atoms, 1 k-point): from 25 s (charged cell) to 29 s on 4 vCPUs (Intel Xeon), summing to 82 s.", "Its runs, timed or not, include those on the perfect crystal, and any on an element, but not those behind its hull of competing phases."]}}